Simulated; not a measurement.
{"formula": "MgAl2O4", "space_group": "P3m1", "property": "orbital make-up of the electronic states", "method": {"name": "r²SCAN, with Löwdin's projections of the states", "program": "our DFT code", "known_error": "In our tests on 61 crystals, our DFT code and VASP agreed within 0.05 eV on a centre and 1 point on a share nine times in ten, but another choice of orbitals often changes a share by 10 to 60% of itself, and typically moves a centre by 0.1 eV, or by 0.3 for an early metal's d and 0.7 for a metal's p."}, "notes": ["Our DFT code projects the states on free atoms' orbitals, made orthogonal by Löwdin's method, and our own script averages over energy, so counts and shares are approximate.", "A shell's centre is the mean energy of the middle 80% of its filled states, over all its element's atoms, and its marks are the means around their 10% and 90% points. Its count includes its share of the bonds, so a formally empty shell has one too.", "What a shell has below the lowest energy that is counted, as in the 2s bands of N, O and F, is left out, so its count can be short.", "Energies are from the valence-band top, and states are counted down to −12 eV. A shell may have gaps between its marks, so its centre is a mean and needn't be a level. Weight in a distant band can pull a mark far out, and the centre too.", "The shares of the highest filled and the lowest empty state are means over any states that are degenerate with them. Those within 0.3 eV can differ, since a flatter band nearby can outweigh that state.", "The remaining notes are on the crystal's structure and ground state.", "The gap in r²SCAN is typically 20 to 30% too narrow, by our tests."], "caution": "Some of these results are doubtful; see the notes after them.", "values": {"filled_shells": {"Al 3p": {"electrons_per_atom": 0.7, "centre_eV": -3.56, "lower_mark_eV": -5.1, "upper_mark_eV": -1.6}, "O 2p": {"electrons_per_atom": 5.3, "centre_eV": -2.42, "lower_mark_eV": -5.0, "upper_mark_eV": -0.7}}, "shares_within_0.3_eV_of_the_valence_band_top_percent": {"O 2p": 98, "Al 3p": 1, "the rest": 2}, "shares_within_0.3_eV_of_the_conduction_band_bottom_percent": {"O 2p": 4, "Al 3p": 4, "the rest": 93}, "shares_of_the_highest_filled_state_percent": {"O 2p": 98, "the rest": 1}, "shares_of_the_lowest_empty_state_percent": {"O 2p": 1, "Al 3p": 1, "the rest": 98}}, "structure": {"cell": {"a": 5.713, "c": 14.005}, "sites": [["Mg", "1a", 0, 0, 0], ["Mg", "1a", 0, 0, 0.2491], ["Mg", "1a", 0, 0, 0.6223], ["Mg", "1b", "1/3", "2/3", 0.3379], ["Mg", "1b", "1/3", "2/3", 0.58], ["Mg", "1c", "2/3", "1/3", 0.9178], ["Al", "1b", "1/3", "2/3", 0.9611], ["Al", "1c", "2/3", "1/3", 0.2931], ["Al", "1c", "2/3", "1/3", 0.6696], ["Al", "3d", 0.1689, 0.8311, 0.7933], ["Al", "3d", 0.5002, 0.4998, 0.1267], ["Al", "3d", 0.8361, 0.1639, 0.458], ["O", "1a", 0, 0, 0.3857], ["O", "1a", 0, 0, 0.8584], ["O", "1b", "1/3", "2/3", 0.1967], ["O", "1b", "1/3", "2/3", 0.7219], ["O", "1c", "2/3", "1/3", 0.0558], ["O", "1c", "2/3", "1/3", 0.5405], ["O", "3d", 0.1539, 0.8461, 0.5301], ["O", "3d", 0.1845, 0.8155, 0.0472], ["O", "3d", 0.481, 0.519, 0.8726], ["O", "3d", 0.5206, 0.4794, 0.3808], ["O", "3d", 0.815, 0.185, 0.2042], ["O", "3d", 0.8369, 0.1631, 0.7171]], "relaxed_in": "r²SCAN", "starting_structure": "a calculated one from the Materials Project"}, "ground_state": {"method": "r²SCAN", "program": "our DFT code", "energy_above_hull_meV_per_atom": 9, "magnetic_order": "none"}, "notes_on_the_results": {"notes": ["The rest of the states lies in shells that aren't named, such as most elements' outer s, or in no orbital, as between the atoms. At the conduction-band bottom it is so large that the named shells are a poor description. Most metals' empty p shells aren't projected on, so their neighbours' counts and shares take in part of that weight.", "The remaining notes are on the crystal's structure and ground state.", "The crystal lies 9 meV per atom above another structure of this formula, a measured one (COD 9005807) in space group Fd-3m."]}, "run_times": {"this_property": ["Our DFT code, r²SCAN single point with density of states (42 atoms, 75 k-points, 484-point k-mesh for the density of states): 50 s on 16 vCPUs (AMD EPYC)."]}}